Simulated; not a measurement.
{"formula": "Sr2PuHfO6", "space_group": "C2/m", "property": "relaxed structure and formation energy", "method": {"name": "r²SCAN", "program": "dft", "known_error": "On compounds of Pa to Cm in our tests, with or without rVV10, it missed over 50 measured formation enthalpies by 0.07 to 0.08 eV per atom and 147 volumes by 2.2% on average."}, "notes": ["A learned potential took the relaxation's first steps, and DFT finished it. No distortion of lower symmetry was looked for, except any that an order of spins or orbitals brings, so the crystal may be unstable against one.", "The values with spin–orbit coupling rest on a further run, with no atom moved and the spins started along c. All the others leave it out. With Pa to Cm we haven't tested the coupling's effect on the formation energy against measurement, and it can differ much between functionals and between programs.", "The hull is built from a list of measured and predicted phases of these elements, in the same method. Most of those were relaxed by a learned potential and then loosely by DFT, which in a few left the potential's cell as it was.", "In our tests the cohesive energies of 22 transition metals missed by 0.4 eV per atom on average, and a compound carries its elements' errors in proportion.", "In our tests the cohesive energies of Th to Cm missed by up to 1 eV per atom.", "The density takes Pu's mass number as 244.", "A label such as O1 counts that element's sites, in the structure's order.", "Through its 9 O, Sr shares faces with 1 Sr, 1 Pu and 2 Hf, edges with 4 Sr, 3 Pu and 1 Hf, and corners with 6 Sr and 1 Hf. Through its 6 O, Pu shares faces with 2 Sr, edges with 6 Sr, and corners with 6 Hf. Through its 6 O, Hf shares faces with 4 Sr, edges with 2 Sr, and corners with 2 Sr and 6 Pu.", "Our list of phases has no other structure of this formula, so none was compared.", "A partly filled 5f shell has several states in r²SCAN, and a calculation can end in one that is up to 0.1 eV per atom above the lowest, with another gap and another ranking of the magnetic orders.", "The moments on plutonium are the spins alone, without the orbital moment, which opposes the spin and is usually as large or larger. The real moments on plutonium, and their order, may be quite different, or they may vanish.", "Plutonium has no stable isotope, so this crystal is radioactive.", "r²SCAN can choose the wrong magnetic order, or give one to a crystal that really has none."], "caution": "Some of these results are doubtful; see the notes after them.", "structure": {"cell": {"a": 10.177, "b": 5.917, "c": 5.959, "beta": 124.83}, "sites": [["Sr", "4i", 0.247, 0, 0.73], ["Pu", "2a", 0, 0, 0], ["Hf", "2d", 0, 0.5, 0.5], ["O", "4i", 0.259, 0, 0.1635], ["O", "8j", 0.0555, 0.2551, 0.3156]], "relaxed_in": "r²SCAN", "before_relaxation": {"source": "a calculated one from the Open Quantum Materials Database", "space_group": "C2/m", "cell": {"a": 10.151, "b": 5.914, "c": 5.963, "beta": 124.82}, "sites": [["Sr", "4i", 0.2477, 0, 0.7309], ["Pu", "2a", 0, 0, 0], ["Hf", "2d", 0, 0.5, 0.5], ["O", "4i", 0.2596, 0, 0.1596], ["O", "8j", 0.0579, 0.2563, 0.3198]]}}, "values": {"formation_energy_eV_per_atom": -3.47, "energy_above_hull_meV_per_atom": 39, "cohesive_energy_eV_per_atom": 6.49, "band_gap_eV": 1.17, "gap_is_direct": false, "least_direct_gap_eV": 1.29, "density_g_per_cm3": 7.82, "volume_Å3_per_atom": 14.73, "magnetic_order": "ferromagnetic", "kind_of_order_is_decided_in_this_method": false, "net_moment_μB_per_formula_unit": 4.0, "formation_energy_with_spin_orbit_eV_per_atom": -3.485, "band_gap_with_spin_orbit_eV": 1.23, "dimensions_of_bonding": 3, "is_polar": false, "nearest_neighbours_Å": {"Hf–O": 2.08, "Pu–O": 2.22, "Sr–O": 2.52}, "neighbours": {"Sr": "9 O (5 at 2.52 to 2.61 and 4 at 3.03 to 3.30 Å) [3 more O at 3.41 to 3.45 Å]", "Pu": "6 O (4 at 2.22 and 2 at 2.23 Å) [PuO₆ octahedron, angles 86 to 94°]", "Hf": "6 O (4 at 2.08 and 2 at 2.10 Å) [HfO₆ octahedron]", "O1": "1 Hf at 2.10 Å, 1 Pu at 2.23 Å and 3 Sr (1 at 2.52 and 2 at 3.03 Å)", "O2": "1 Hf at 2.08 Å, 1 Pu at 2.22 Å and 3 Sr (1 at 2.58, 1 at 2.61 and 1 at 3.30 Å)"}, "shortest_distances_of_other_pairs_Å": {"Sr–Hf": 3.54, "Sr–Pu": 3.57}, "lowest_mixture_of_other_formulas": [{"formula": "SrHfO3", "space_group": "Pnma", "share_of_atoms": 0.5, "formation_energy_eV_per_atom": -3.652, "structure_is_from": "the Materials Project"}, {"formula": "Sr2PuO4", "space_group": "Pbam", "share_of_atoms": 0.35, "formation_energy_eV_per_atom": -3.273, "structure_is_by_analogy": true}, {"formula": "PuO2", "space_group": "Fm-3m", "share_of_atoms": 0.15, "formation_energy_eV_per_atom": -3.581, "structure_is_from": "the Materials Project"}], "energy_above_that_mixture_meV_per_atom": 39}, "notes_on_the_results": {"notes": ["The lowest orders that were compared lie within 1 meV per magnetic atom of each other, so in this method the crystal would order only below about 10 K, if at all, unless other pairs of spins couple more strongly.", "The formation energy is relative to fcc Sr (ferromagnetic in r²SCAN, unlike the real metal; the moments lower that metal by about 8 meV per Sr atom), distorted δ-Pu (not its usual form, antiferromagnetic in r²SCAN, unlike the real metal), hcp Hf and O₂ molecules.", "The magnetic order is undecided, since the lowest states are too close to rank with confidence.", "The gap depends on the order: in r²SCAN and on the same k-points, another state, with opposed spins and no net moment, has a gap that is 0.16 eV wider.", "The band gap is indirect, from the zone-boundary point k = (0.5, 0.5, −0.5) to the zone-boundary point k = (1, 0, −0.5). Both edges of the gap belong to the majority spin. The least direct gap within one spin lies at the zone-boundary point k = (0.5, 0.5, 0). r²SCAN puts the filled 5f levels of plutonium too high and the empty ones too low, so the real gap may be much wider than r²SCAN's, as it was by 1.5 to 2 eV in our tests of three dioxides. Here k is in the reciprocal axes of the conventional cell."]}, "run_times": {"relaxation_and_ground_state": ["The learned potential PET-OMat, first guess at the structure, which DFT may not use (10 atoms): 9 s on 4 vCPUs (AMD EPYC).", "r²SCAN single point, 6 runs (spin-polarised): from 31 s (20 atoms, 36 k-points, light settings) to 74 s (10 atoms, 4×4×4 k-mesh) on 4 vCPUs (Intel Xeon), summing to 4.5 min.", "r²SCAN single point, 5 runs (spin-polarised): from 16 s (20 atoms, 32 k-points, light settings) to 86 s (20 atoms, 160 k-points) on 16 vCPUs, summing to 3.1 min.", "r²SCAN relaxation (10 atoms, 4×4×4 k-mesh, spin-polarised, 7 steps): 75 s on 16 vCPUs (Intel Xeon).", "r²SCAN single point with band energies, 3 runs (10 atoms, 320 k-points, spin-polarised): from 45 s (bands at 136 k-points) to 51 s (bands at 15 k-points) on 16 vCPUs (Intel Xeon), summing to 2.4 min.", "r²SCAN single point with band energies (10 atoms, 48 k-points, bands at 13 k-points, spin-polarised): 36 s on 4 vCPUs (Intel Xeon).", "r²SCAN+SOC single point with band energies (10 atoms, 48 k-points, bands at 13 k-points): 74 s on 16 vCPUs (Intel Xeon).", "Together these used 2.5 vCPU-hours."]}}